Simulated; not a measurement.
{"formula": "Ti2PtZn2", "space_group": "I4/mmm", "property": "magnetic ordering temperature, exchange couplings and magnons", "method": {"name": "r²SCAN linear response, with a classical Monte Carlo", "program": "The DFT code and UppASD 6.0.2"}, "notes": ["The spins are turned slightly, with all the electrons free to relax, and the energy is mapped on E = −Σ J e·e over pairs of unit vectors, so a positive J favours parallel spins.", "The Curie–Weiss temperature is much rougher than an ordering temperature, and can have the wrong sign where couplings compete.", "A coupling's neighbours are the number of such pairs that an atom of its first site has, on average.", "The values leave out spin–orbit coupling.", "The remaining notes are on the crystal's structure and ground state.", "r²SCAN can give a metal moments that are too large, or that the real one lacks, and can choose the wrong order."], "caution": "Some of these results are doubtful; see the notes after them.", "structure": {"cell": {"a": 2.823, "c": 18.954}, "sites": [["Ti", "4e", 0, 0, 0.3988], ["Pt", "2a", 0, 0, 0], ["Zn", "4e", 0, 0, 0.2042]], "relaxed_in": "r²SCAN", "starting_structure": "a calculated one from the Alexandria database"}, "values": {"neel_temperature_K": 251, "mean_field_temperature_K": 427, "curie_weiss_temperature_K": 338, "model_keeps_the_order": true, "magnon_bandwidth_meV": 582, "fastest_magnon_speed_km_per_s": 23, "mean_spins_with_what_they_induce_μB": {"Ti": 0.91}, "chief_couplings": [{"pair": "Ti–Ti", "distance_Å": 2.82, "neighbours": 4, "spins": "parallel", "J_meV": 30.8}, {"pair": "Ti–Ti", "distance_Å": 3.84, "neighbours": 1, "spins": "opposed", "J_meV": -0.26}, {"pair": "Ti–Ti", "distance_Å": 3.99, "neighbours": 4, "spins": "parallel", "J_meV": -5.8}, {"pair": "Ti–Ti", "distance_Å": 4.76, "neighbours": 4, "spins": "opposed", "J_meV": -1.5}, {"pair": "Ti–Ti", "distance_Å": 6.31, "neighbours": 8, "spins": "parallel", "J_meV": 0.9}, {"pair": "Ti–Ti", "distance_Å": 7.19, "neighbours": 8, "spins": "opposed", "J_meV": 0.7}, {"pair": "Ti–Ti", "distance_Å": 8.23, "neighbours": 4, "spins": "opposed", "J_meV": -2.0}, {"pair": "Ti–Ti", "distance_Å": 8.47, "neighbours": 4, "spins": "parallel", "J_meV": -1.6}]}, "ground_state": {"method": "r²SCAN", "program": "dft", "energy_above_hull_meV_per_atom": 73, "magnetic_order": "antiferromagnetic"}, "notes_on_the_results": {"notes": ["In this calculation it is a metal.", "All of one atom's couplings add up to: Ti +110 meV. In such a sum each counts as positive where it favours this order. The model fades them out between 12 and 24 Å, and each sum is of the faded ones, though the chief couplings are given whole. In the model, parallel spins lie 12 meV per spin above this order, with the structure held.", "In the model this order is stable against every small turn, so no spiral, canting or other order lies lower.", "Moments this small change their size as they turn, which the model leaves out, so the temperatures may be wrong by a factor of two or more. Couplings that oppose this order cancel 33% of those that favour it. The Monte Carlo's figure is sensitive to errors in that share.", "The magnons are from linear spin-wave theory without anisotropy. The long waves' speed in the slowest direction couldn't be settled. The higher magnons would be broadened by the electrons' spin flips. The model holds these small moments at a fixed size, so its magnons may be far off.", "The response is on a k-mesh of 1,323 points, with a smearing of 0.1 eV.", "A metal's distant couplings converge slowly. In our test on 142 metals of up to 16 atoms, by the force theorem, a k-mesh 1.5 times as fine, with the couplings faded out by 36 Å, changed the mean-field temperature by a median 1%. It changed those stiffnesses and magnon speeds that we would give as values by a median 3%, and one in ten by over 14%, and it reversed the order's stability against small turns in 9 of the metals."]}, "run_times": {"this_property": ["r²SCAN single point (5 atoms, 200 k-points, spin-polarised, light settings): 6 s on 4 vCPUs (AMD EPYC).", "r²SCAN single point with exchange couplings (5 atoms, 1,323 k-points, spin-polarised): 4.6 min on 8 vCPUs (Intel Xeon).", "UppASD, classical Heisenberg Monte Carlo temperature scan with the model's ground state and spin waves (2 spins and 1,529 couplings per cell, supercells of some thousands of spins): 5.2 min on 4 vCPUs (AMD EPYC).", "Together these used 58 vCPU-minutes."]}}